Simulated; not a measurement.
{"formula": "SrIrO4", "space_group": "C2/c", "property": "surface energy and band edges", "of": {"face": "(0 1 0)", "termination": "SrO2, with Ir at 1.29 Å beneath it as cut"}, "method": {"name": "r²SCAN on a slab, with HSE06 for the band edges that are marked so", "program": "dft", "known_error": "Magnets with a gap are untested, and on ten faces of other crystals ionisation energies were on average 0.8 eV too low in r²SCAN and 0.4 eV off in HSE06, and up to 1.7 and 1.1 too low."}, "notes": ["The slab was started in the crystal's magnetic order, and no other was tried at the face.", "The moments are sizes, for each element's outermost atoms, however deep those lie. Each is within a sphere whose radius is about 0.4 of its atom's shortest bond, so a change in that bond at the face changes the value by that alone.", "The cut breaks 14.5 Sr–O (2.58 Å) bonds per nm², for the two new faces together.", "The slab's atoms weren't shaken in DFT, so any distortion that orders the orbitals at the face may have been missed. In our tests with a U on six faces whose ions have a choice of orbitals, shaking lowered two surface energies, by 12 and 23%.", "The slab is bare and stoichiometric. A learned potential (PET-OMat) chose its cut and starting positions, from which r²SCAN relaxed it, with its middle held. A reconstruction may have been missed.", "The values leave out spin–orbit coupling.", "The remaining notes are on the crystal's structure and ground state.", "The magnetic orders were compared without spin–orbit coupling, which is strong on Ir, and can change which is lowest.", "r²SCAN can choose the wrong magnetic order, or give one to a crystal that really has none."], "caution": "The crystal's structure or ground state is in some doubt; see the notes after the results.", "structure": {"cell": {"a": 5.438, "b": 13.1, "c": 5.071, "beta": 91.57}, "sites": [["Sr", "4e", 0, 0.1659, 0.25], ["Ir", "4e", 0, 0.4326, 0.25], ["O", "8f", 0.1864, 0.4551, 0.5762], ["O", "8f", 0.2239, 0.3346, 0.1533]], "relaxed_in": "r²SCAN", "starting_structure": "a calculated one from the Alexandria database", "slab": {"atoms": 36, "thickness_A": 19.7, "surface_cell": {"a": 5.07, "b": 5.44, "gamma": 91.6}}}, "values": {"surface_energy_J_per_m2": 0.55, "ionisation_energy_eV": 4.32, "electron_affinity_eV": 3.57, "ionisation_energy_hse06_eV": 5.14, "electron_affinity_hse06_eV": 3.22, "gap_at_face_eV": 0.75, "tensile_surface_stress_averaged_over_directions_N_per_m": 0.2, "outer_atoms_move_out_from_slab_middle_A": {"Sr": -0.21, "O": -0.02}, "moment_within_spheres_of_topmost_atoms_μB": {"O": 0.42, "Ir": 0.91}, "their_moment_within_spheres_in_the_crystal_μB": {"O": 0.35, "Ir": 0.92}}, "ground_state": {"method": "r²SCAN", "program": "dft", "energy_above_hull_meV_per_atom": 22, "magnetic_order": "antiferromagnetic"}, "notes_on_the_results": {"notes": ["The remaining notes are on the crystal's structure and ground state.", "Another structure of this formula, one built by analogy with a form of SrUO₄, in space group Pbcm, lies 9 meV per atom below the crystal.", "Without a U, the gap in r²SCAN of a compound with moments on an open d shell can be several times too narrow."]}, "run_times": {"this_property": ["The learned potential PET-OMat, first guess at the structure, which DFT may not use (12 atoms): 9 s on 4 vCPUs (AMD EPYC).", "The learned potential PET-OMat, screening and relaxations of candidate slabs, 3 runs (at most 96 atoms): from 98 s (1 face) to 6.2 min (13 faces) on 16 vCPUs, summing to 9.6 min.", "r²SCAN relaxation in a fixed cell, 8 runs (spin-polarised, cell with vacuum): from 27 s (24 atoms, 25 k-points, 5 steps) to 2.5 min (60 atoms, 12 k-points, 9 steps) on 16 vCPUs (AMD EPYC), summing to 13 min.", "r²SCAN single point, 13 runs (spin-polarised): from 15 s (12 atoms, 160 k-points) to 2.1 min (60 atoms, 16 k-points, cell with vacuum) on 16 vCPUs (AMD EPYC), summing to 11 min.", "r²SCAN single point (24 atoms, 12 k-points, spin-polarised, cell with vacuum): 24 s on 4 vCPUs (AMD EPYC).", "r²SCAN single point with band energies, 4 runs (spin-polarised, cell with vacuum): from 86 s (36 atoms, 36 k-points, bands at 38 k-points) to 3.0 min (48 atoms, 24 k-points, bands at 29 k-points) on 16 vCPUs (AMD EPYC), summing to 8.8 min.", "r²SCAN single point with band energies, 2 runs (12 atoms, bands at 1 k-point, spin-polarised): 21 s (36 k-points) and 42 s (108 k-points) on 4 vCPUs (Intel Xeon).", "HSE06 single point with band energies (12 atoms, 36 k-points, bands at 5 k-points, spin-polarised): 40 s on 16 vCPUs (AMD EPYC).", "HSE06 single point, 3 runs (spin-polarised, cell with vacuum): from 8.2 min (24 atoms, 12 k-points) to 27 min (36 atoms, 9 k-points) on 16 vCPUs (AMD EPYC), summing to 50 min.", "Together these used 25 vCPU-hours.", "These runs were for 4 cuts of its faces together."]}}